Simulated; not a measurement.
{"formula": "NbPdP", "space_group": "Pnma", "property": "plasma frequency and Fermi velocity", "method": {"name": "r²SCAN", "program": "The DFT code and BoltzTraP2 26.3.1", "known_error": "In our tests on 28 metals, its plasma frequencies missed the measured ones by 13% in the median and were mostly too high, most of all in the magnets Fe and FeSn, at 1.7 and 2.6 times the measured."}, "notes": ["BoltzTraP2 interpolated the bands from 1344 irreducible k-points. The sums over the Fermi surface are at 300 K, without spin–orbit coupling. The plasma frequency is Drude's, unscreened. All electrons are taken to have one mean free path λ, which isn't calculated. Correlations that make electrons heavier are left out."], "structure": {"cell": {"a": 6.397, "b": 3.713, "c": 7.472}, "sites": [["Nb", "4c", 0.0271, 0.25, 0.1522], ["Pd", "4c", 0.1431, 0.25, 0.5697], ["P", "4c", 0.2658, 0.25, 0.8691]], "relaxed_in": "r²SCAN", "starting_structure": "a calculated one from the Alexandria database"}, "values": {"plasma_frequency_eV": 2.59, "rms_fermi_velocity_1e5_m_per_s": 4.14, "resistivity_times_mean_free_path_1e-16_ohm_m2": 31.3, "lowest_plasma_frequency_eV": 2.42, "highest_plasma_frequency_eV": 2.83, "resistivity_times_mean_free_path_along_best_axis_1e-16_ohm_m2": 28.2, "resistivity_times_mean_free_path_along_worst_axis_1e-16_ohm_m2": 34.6}, "ground_state": {"method": "r²SCAN", "program": "dft", "energy_above_hull_meV_per_atom": 95, "magnetic_order": "none"}, "notes_on_the_results": {"notes": ["The plasma frequency is 2.83 eV along c, 2.51 along a and 2.42 along b, with a root mean square of 2.59. On their own k-mesh, these sums have 0.22 states per eV and atom at the Fermi level.", "The resistivity times λ is 28.2 × 10⁻¹⁶ Ω m² along c, 31.9 along a and 34.6 along b, with a harmonic mean of 31.3."]}, "run_times": {"this_property": ["r²SCAN single point with band energies, 7 runs (12 atoms, 270 k-points): from 7 s (bands at 84 k-points) to 33 s (bands at 1,344 k-points) on 16 vCPUs, summing to 1.7 min.", "BoltzTraP2, band interpolation and Boltzmann transport, 4 runs (12 atoms): from 4 s (8 bands, 212 irreducible k-points) to 14 s (7 bands, 1,344 irreducible k-points) on 4 vCPUs (AMD EPYC), summing to 29 s.", "Together these used 29 vCPU-minutes."]}}